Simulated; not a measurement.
{"formula": "Ba3SrO4", "space_group": "Cmmm", "property": "point defect", "of": {"defect": "interstitial O"}, "method": {"name": "HSE06 supercell at one k-point, with the atoms held where r²SCAN left them after a search in PBEsol, and corrected for its size", "program": "VASP 6.6.1, with our DFT code for the band gap and the permittivities, and pydefect 0.10.1 for the correction"}, "notes": ["Charges from 0 to −2 were calculated, in a supercell of 48 atoms whose images lie 10.2 Å apart. There, at one mean-value k-point, away from Γ, VASP relaxed nine defect structures with PBEsol, and then, with r²SCAN, the best at each charge that the defect held. A relaxation stops, often at its first step in the second functional, once it is predicted to gain under 4 meV more in the first or 8 meV in the second, and that gain is counted. One that runs out of steps may have up to 50 meV left. The size correction (after Kumagai and Oba) uses a static permittivity of 49 to 64 by axis.", "Only its likeliest places were calculated, so a lower one may have been missed. Only the nearest neighbours are listed, so longer bonds may be left out.", "The remaining notes are on the crystal's structure and ground state.", "The gap in r²SCAN is typically 20 to 30% too narrow, by our tests."], "caution": "Some of these results are doubtful; see the notes after them.", "structure": {"cell": {"a": 7.719, "b": 10.903, "c": 3.853}, "sites": [["Ba", "2a", 0, 0, 0], ["Ba", "4f", 0.25, 0.25, 0.5], ["Sr", "2b", 0.5, 0, 0], ["O", "4h", 0.2595, 0, 0.5], ["O", "4i", 0, 0.2559, 0]], "relaxed_in": "r²SCAN", "starting_structure": "a calculated one from the Alexandria database"}, "values": {"host_band_gap_eV": 3.4, "stable_charges": [0, -2], "further_charges_may_be_stable": true, "transition_levels": [{"charges": "0/-2", "above_valence_band_eV": 2.13, "below_conduction_band_eV": 1.26}]}, "ground_state": {"method": "r²SCAN", "program": "our DFT code", "energy_above_hull_meV_per_atom": 24, "magnetic_order": "none"}, "notes_on_the_results": {"notes": ["VASP then ran HSE06 on three of the defect's structures and on the perfect cell, with the atoms held. Those are the states that were stable in r²SCAN or might become so, and the hybrid hasn't tested any other charge. The valence-band top is the perfect cell's highest level, moved by r²SCAN's step from its k-point to the true top, and the gap of 3.4 eV is HSE06's by our DFT code.", "As the Fermi level rises through the gap, the defect's charge goes from 0 to −2. (0/−2) lies 2.13 eV above the valence-band top and 1.26 eV below the conduction-band bottom. It takes more than one electron at once (negative U), and there the charge −1 lies 0.64 eV higher. No positive state was found to be stable in the gap.", "Counting from the valence-band top, the study from r²SCAN's energies, in the same gap, has (0/−2) at 2.07 eV.", "At a charge of −2, it has 4 Ba at 2.33 to 2.45 Å and 2 O at 2.82 Å. At a charge of 0, it has 1 O at 1.45 Å, and one O atom has moved 0.7 Å away from it.", "At a charge of 0, HSE06 leaves a force of 0.8 eV/Å, net of any in the perfect cell, on an atom, so that state might gain up to some tenths of an eV by relaxing.", "No run was made at a positive charge, since the search stops where PBEsol shows no level of the defect's own for more holes, so such a state isn't ruled out.", "HSE06 often makes so wide a gap too narrow, by a few tenths of an eV or, in the widest, by over 2 eV, so levels may lie further from one edge or both than is given, and one just inside the true gap may be missed."], "on_the_method": {"known_error": "This sort of defect wasn't checked systematically, but donors' levels deeper than 0.1 eV were 0.3 eV from measured ones on average, and anion vacancies' 0.5 eV."}}, "run_times": {"this_property": ["Our DFT code, r²SCAN single point (8 atoms, 54 k-points): 5 s on 4 vCPUs (AMD EPYC).", "Our DFT code, HSE06 single point with band energies (8 atoms, 54 k-points, bands at 1 k-point): 27 s on 16 vCPUs (AMD EPYC).", "Our DFT code, r²SCAN single point with band energies (8 atoms, 128 k-points, bands at 4 k-points): 7 s on 4 vCPUs (AMD EPYC).", "Our DFT code, r²SCAN DFPT Γ-point phonons, permittivity and Born charges with their ground state (8 atoms, 96 k-points, further k-points of its own for the field's response): 20 s on 16 vCPUs (AMD EPYC).", "pydefect, finite-size charge corrections, 8 runs: 2 s each on 4 vCPUs (AMD EPYC), summing to 16 s.", "Its runs, timed or not, include those on the perfect crystal, and the semilocal search for the defect's structures."]}}